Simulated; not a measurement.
{"formula": "Cu3SbS4", "space_group": "I-42m", "property": "thermal expansion", "method": {"name": "the quasi-harmonic approximation to first order (Grüneisen's relation), by finite displacements in r²SCAN", "program": "The DFT code for the forces and stresses, with our own scripts for the phonons and their sums", "known_error": "In our test of r²SCAN on 24 metals, mostly elements, the mean coefficient near 300 K was typically 10% from the measured one, and nine in ten were within 27%, while along an axis r²SCAN and PBEsol differed by up to 7 × 10⁻⁶/K in seven metals, and by 17 in a layered one."}, "notes": ["The phonons are frozen waves at 3 special wavevectors, in supercells of up to 32 atoms, with the crystal pulled and pushed by up to 0.8%.", "The modes and the stiffness are kept as at 0 K, so above 300 K a real crystal's coefficient usually rises further than these do.", "The full quasi-harmonic approximation, which lets the crystal soften as it swells, is no surer than the first order. Here the full approximation takes each frequency as a straight line in the strain. In our test on seven cubic crystals, a fifth to a third of its rise over the first-order value came from that simplification.", "The listed modes are at the volume of 0 K, and their Grüneisen parameters are for pressure from all sides. A single mode's is less sure than a group's, above all at a low frequency.", "In a metal the axes are much less sure than their mean.", "Left out are defects, melting and other changes of phase, and any anharmonicity beyond the modes' shift with strain.", "A mean coefficient is over the directions, and at one temperature unless a range is named. The bulk moduli are Reuss's bound. Those at 0 and 300 K are the static lattice's at those temperatures' volumes, so they have only the softening that comes from swelling. The modes are grouped by frequency, and their Grüneisen parameters are weighted by heat capacity. Those, the thermal pressures and any compliances are at the volume of 0 K with zero-point motion, and the mean coefficient is the thermal pressure over three times the modulus there.", "Wavevectors q are in the reciprocal axes of the conventional cell.", "The values leave out spin–orbit coupling.", "The remaining notes are on the crystal's structure and ground state.", "r²SCAN puts Cu's and Ag's filled d levels too high, so such a compound's gap is typically 0.6 to 1.1 eV too narrow, and can close."], "values": {"mean_linear_expansion_at_300_K_1e-6_per_K": 11.7, "expansion_by_axis_at_300_K_1e-6_per_K": {"a": 11.7, "b": 11.7, "c": 11.8}, "thermal_pressure_by_axis_at_300_K_MPa_per_K": {"a": 2.6, "b": 2.6, "c": 2.6}, "compliances_at_0_K_per_TPa": {"S11 + S12": 12.3, "S13": -7.8, "S33": 20.1}, "mean_linear_expansion_by_temperature_1e-6_per_K": {"100 K": 5.4, "200 K": 10.2, "300 K": 11.7, "400 K": 12.4, "500 K": 12.7, "700 K": 13.2, "1000 K": 13.6, "1300 K": 13.9}, "mean_linear_expansion_from_300_to_1000_K_1e-6_per_K": 13.0, "fully_quasi_harmonic_expansion_at_300_K_1e-6_per_K": 12.5, "electrons_part_of_expansion_1e-6_per_K": 0.3, "mean_gruneisen_parameter_at_300_K": 1.32, "mean_frequency_by_half_of_the_modes_cm-1": {"lower": 93, "upper": 270}, "gruneisen_parameter_by_half_of_the_modes": {"lower": 0.6, "upper": 2.1}, "part_of_mean_expansion_by_half_of_the_modes_1e-6_per_K": {"lower": 2.6, "upper": 8.8}, "thermal_pressure_at_300_K_MPa_per_K": 2.6, "zero_point_swelling_percent_of_volume": 0.66, "volume_at_300_K_Å3_per_atom": 19.62, "density_at_300_K_g_per_cm3": 4.66, "static_bulk_modulus_GPa": 76, "bulk_modulus_at_0_K_GPa": 74, "bulk_modulus_at_300_K_GPa": 72, "heat_capacity_at_constant_pressure_at_300_K_J_per_K_mol_atoms": 23.5, "specific_heat_at_300_K_J_per_g_K": 0.428, "electrons_part_of_heat_capacity_J_per_K_mol_atoms": 0.1, "calculated_wavevectors": [{"at": "q = (1/4, 1/4, 1/2)", "percent_of_zone": 50.0, "modes_as_cm-1_and_gruneisen_parameter": [[47, -0.6], [48, -0.5], [71, -0.7], [75, -0.4], [75, -0.6], [86, 0.2], [88, 0.4], [94, 0.5], [113, 1.8], [138, 2.0], [140, 2.0], [141, 2.4], [234, 2.53], [236, 2.6], [237, 2.58], [253, 2.25], [256, 2.33], [266, 2.05], [272, 1.93], [280, 2.02], [283, 2.02], [300, 1.64], [308, 1.68], [317, 1.66]]}, {"at": "q = (1/4, 1/4, 0)", "percent_of_zone": 25.0, "modes_as_cm-1_and_gruneisen_parameter": [[39, -0.5], [57, 0.4], [74, -0.7], [75, -0.2], [78, -0.3], [86, 0.3], [91, 0.5], [95, 0.3], [95, 1.5], [138, 1.9], [141, 2.2], [144, 2.3], [224, 2.73], [235, 2.7], [236, 2.52], [256, 2.3], [265, 2.08], [273, 2.07], [273, 1.83], [281, 1.82], [287, 1.93], [297, 1.75], [302, 1.81], [314, 1.74]]}, {"at": "q = (1/4, 1/4, 1)", "percent_of_zone": 25.0, "modes_as_cm-1_and_gruneisen_parameter": [[59, -0.6], [66, -0.5], [67, 0.1], [69, 0.0], [76, -0.4], [82, -0.1], [83, 0.1], [90, 0.2], [127, 2.0], [133, 1.8], [138, 2.0], [141, 2.3], [234, 2.52], [236, 2.69], [244, 2.46], [258, 2.21], [261, 2.11], [264, 2.15], [266, 2.17], [268, 2.22], [278, 2.03], [304, 1.58], [315, 1.61], [319, 1.61]]}]}, "measured": ["Measured: density 4.687 g/cm³ (famatinite, 298 K, mineral, pycnometric).", "Measured: density 4.687 g/cm³ (famatinite, 299 K, X-ray density).", "Measured: volume 19.49 Å³/atom (diffraction)."], "structure": {"cell": {"a": 5.373, "c": 10.735}, "sites": [["Cu", "2a", 0, 0, 0], ["Cu", "4d", 0, 0.5, 0.25], ["Sb", "2b", 0, 0, 0.5], ["S", "8i", 0.2383, 0.2383, 0.1317]], "relaxed_in": "r²SCAN", "starting_structure": "a measured one from the Crystallography Open Database"}, "ground_state": {"method": "r²SCAN", "program": "dft", "energy_above_hull_meV_per_atom": 15, "magnetic_order": "none"}, "notes_on_the_results": {"notes": ["As a check, a set that samples the zone more coarsely (2 special wavevectors, in supercells of up to 16 atoms) gives a mean coefficient of 11.8 × 10⁻⁶/K and a mean Grüneisen parameter of 1.33, both at 300 K. Along an axis the two sets' coefficients differ by up to 1.0 × 10⁻⁶/K. Both sets were chosen by the learned potentials PET-OMAD and PET-MAD, which give 5.6 and 8.9 × 10⁻⁶/K for the mean coefficient at 300 K, on structures that the potentials relaxed and DFT didn't.", "In the coarser set of wavevectors, the Grüneisen parameters of the groups of modes differ by up to 0.01, and their mean frequencies by up to 1%.", "Modes with a negative Grüneisen parameter cancel 7% of what the rest adds to the mean coefficient. In the coarser set that share is 6%.", "In DFT the crystal has no imaginary mode at the wavevectors that were calculated for these numbers, near the volume that zero-point motion gives it. The electrons are smeared by 0.25 eV, which can hide an instability that comes from states near the Fermi level. The crystal is stable throughout the zone in the learned potentials PET-OMAD, PET-MAD and PET-OMat, on structures that the potentials relaxed and DFT didn't.", "A separate calculation of its harmonic spectrum, by frozen waves, found no imaginary mode at its own wavevectors."]}, "run_times": {"this_property": ["The learned potential PET-OMAD, relaxation, and quasi-harmonic phonons in supercells (8-atom unit cell): 2.1 min on 4 vCPUs (AMD EPYC).", "The learned potential PET-MAD, relaxation, and quasi-harmonic phonons in supercells (8-atom unit cell): 5.0 min on 4 vCPUs (AMD EPYC).", "The learned potential PET-OMat, relaxation, and quasi-harmonic phonons in supercells (8-atom unit cell): 3.5 min on 4 vCPUs (AMD EPYC).", "r²SCAN single point (8 atoms, 600 k-points): 23 s on 4 vCPUs (AMD EPYC).", "r²SCAN single point, 13 runs (8 atoms, 600 k-points): 22 to 29 s each on 4 vCPUs (AMD EPYC), summing to 5.7 min.", "r²SCAN single point, 176 runs: from 12 s (16 atoms, 90 k-points) to 67 s (32 atoms, 60 k-points) on 16 vCPUs (AMD EPYC), summing to 79 min.", "Together these used 22 vCPU-hours."]}}